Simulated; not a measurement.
{"formula": "Ir4AlB3", "space_group": "Pmmm", "property": "electric field gradients and quadrupole couplings", "method": {"name": "r²SCAN", "program": "dft", "known_error": "In our tests on 74 crystals, 83 quadrupole couplings of various elements lay typically 10% from the measured ones, and within 25% four times in five, though small ones can be far off."}, "notes": ["Spin–orbit coupling is left out, which can move the gradients at and beside Ir. In our tests it moved some heavy elements' by next to nothing, and Bi's in Bi₂Se₃ by over half."], "caution": "Some of these results are doubtful; see the notes after them.", "structure": {"cell": {"a": 2.793, "b": 2.833, "c": 23.148}, "sites": [["Ir", "2q", 0, 0, 0.3079], ["Ir", "2r", 0, 0.5, 0.4203], ["Ir", "2s", 0.5, 0, 0.196], ["Ir", "2t", 0.5, 0.5, 0.0811], ["Al", "1a", 0, 0, 0], ["Al", "1d", 0.5, 0, 0.5], ["B", "2q", 0, 0, 0.1227], ["B", "2r", 0, 0.5, 0.2402], ["B", "2s", 0.5, 0, 0.3767]], "relaxed_in": "r²SCAN", "starting_structure": "a calculated one from the Open Quantum Materials Database"}, "values": {"sites": null}, "ground_state": {"method": "r²SCAN", "program": "dft", "energy_above_hull_meV_per_atom": 68, "magnetic_order": "none"}, "notes_on_the_results": {"notes": ["The gradients are for atoms at rest. Vzz is the tensor's principal value of largest size, in 10²¹ V/m², and η its asymmetry. C_Q is the size of eQVzz/h, for ¹⁹¹Ir, which has spin 3/2 and Q = +816 mb (Stone, IAEA, INDC(NDS)-0833, 2021). A site's number counts its element's sites in the structure's order. None is given as a value, since a gradient at Ir didn't settle.", "At Ir1, Vzz = +4.60 along c and η = 0.90, so ¹⁹¹Ir has C_Q = 90.8 MHz and its NQR line at 51.2 MHz. A coarser mesh of k-points changes it by 6%.", "At Ir2, Vzz = −8.80 along a and η = 0.21, so ¹⁹¹Ir has C_Q = 174 MHz and its NQR line at 87.5 MHz.", "The gradient at Ir3 didn't settle, since its Vzz of about −0.57 changes by 0.33 on a coarser mesh of k-points.", "At Ir4, Vzz = −4.21 along a and η = 0.39, so ¹⁹¹Ir has C_Q = 83.1 MHz and its NQR line at 42.6 MHz.", "By Löwdin's projections, Ir1's d orbitals hold 7.85 electrons, and dxy + dx²−y² − (dxz + dyz)/2 − dz² is +0.16, with z along the axis of Vzz; Ir2's d orbitals hold 7.94 electrons, and dxy + dx²−y² − (dxz + dyz)/2 − dz² is +0.17, with z along the axis of Vzz; Ir4's d orbitals hold 7.92 electrons, and dxy + dx²−y² − (dxz + dyz)/2 − dz² is +0.22, with z along the axis of Vzz. These counts move charge from anions to cations, so they compare only between sites with like neighbours, and to about 0.03 electron. A positive imbalance makes Vzz more positive, but uneven p orbitals, which aren't counted, often outweigh it.", "Vzz at other sites: Al1 −1.11, Al2 −1.07, B1 +0.56, B2 +1.01, B3 +0.72.", "At another element's site that isn't called unsure, a coarser mesh of k-points may change the gradient by up to a quarter, or by 0.04 × 10²¹ V/m² where it is small."]}, "run_times": {"this_property": ["r²SCAN single point with electric field gradients, 2 runs (16 atoms, 800 eV cutoff): 53 s (540 k-points) and 84 s (1,020 k-points) on 16 vCPUs (AMD EPYC).", "r²SCAN single point (16 atoms, 540 k-points): 17 s on 16 vCPUs (AMD EPYC).", "Together these used 41 vCPU-minutes."]}}